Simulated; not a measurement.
{"material": "amorphous As₄₃Ge₂₇Te₃₀", "nominal_atomic_percent": {"As": 43.0, "Ge": 27.0, "Te": 30.0}, "how_its_cells_were_made": "A learned potential (a NEP) cooled 6 melts of about 99 atoms (starting temperature 1200 K) at 0.7 K/ps, under 0.3 GPa, and another, PET-MAD, annealed them. VASP, in r²SCAN+rVV10 without spin, then relaxed each glass's atoms and volume at 0 K. The melts were cooled under a load, which was chosen to bring six trial glasses near their measured densities. So fast a quench leaves more disorder than a real glass has, and the composition may really crystallise or unmix.", "cell": "Number 6 of 6. One cell's values scatter about the glass's.", "atoms_in_the_cell": {"As": 42, "Ge": 27, "Te": 30}, "structure": {"method": "A learned potential's quench, last relaxed in r²SCAN+rVV10 by our DFT code.", "cubic_cell_side_angstrom": 14.213, "positions_angstrom": {"As": [[13.85, 12.07, 8.22], [12.66, 8.24, 0.42], [7.54, 13.91, 0.49], [7.44, 3.01, 9.14], [6.36, 9.15, 7.88], [1.65, 4.86, 9.98], [12.07, 1.17, 5.65], [13.36, 7.11, 2.51], [7.71, 4.13, 5.3], [12.63, 4.85, 1.83], [1.31, 12.36, 10.04], [2.79, 2.92, 5.16], [3.54, 6.63, 6.54], [7.11, 6.81, 7.68], [5.71, 12.72, 1.58], [5.06, 5.57, 8.16], [3.01, 12.65, 6.04], [2.62, 0.16, 9.32], [9.61, 3.87, 12.57], [2.64, 12.54, 3.58], [9.23, 2.31, 7.57], [9.44, 7.77, 13.59], [9.4, 5.13, 10.5], [13.31, 12.21, 3.6], [5.83, 0.92, 4.77], [1.99, 4.74, 6.63], [7.36, 8.84, 4.39], [4.47, 6.52, 4.26], [11.35, 1.97, 8.76], [8.29, 9.96, 2.22], [5.53, 10.52, 4.75], [0.48, 9.83, 7.72], [2.7, 10.28, 6.68], [4.46, 1.8, 6.6], [6.45, 2.97, 3.55], [7.21, 6.7, 13.4], [3.85, 10.42, 2.88], [8.14, 2.05, 1.05], [14.0, 0.2, 4.39], [10.51, 10.08, 3.34], [6.6, 6.93, 11.05], [7.18, 11.93, 3.42]], "Ge": [[10.87, 12.51, 3.52], [12.74, 7.23, 11.06], [0.79, 5.79, 4.79], [0.73, 13.51, 6.51], [11.58, 4.14, 9.86], [0.59, 8.9, 13.59], [4.45, 9.24, 12.83], [10.3, 7.23, 11.39], [1.79, 6.99, 2.81], [6.09, 3.59, 7.12], [4.31, 0.05, 2.95], [10.7, 4.54, 3.36], [4.17, 6.94, 11.79], [2.42, 1.42, 11.44], [12.91, 7.13, 5.05], [11.72, 10.35, 1.18], [0.15, 1.33, 12.49], [8.02, 0.49, 11.85], [8.13, 14.17, 7.59], [4.32, 4.15, 3.68], [6.73, 6.48, 5.25], [0.28, 5.68, 11.81], [7.25, 9.15, 10.25], [3.17, 1.44, 1.11], [10.37, 0.81, 10.7], [9.77, 13.3, 1.31], [10.35, 5.59, 0.11]], "Te": [[2.49, 7.37, 9.75], [3.36, 10.86, 9.22], [10.68, 5.89, 5.57], [6.2, 10.99, 11.81], [14.07, 3.6, 3.8], [13.39, 12.39, 0.99], [10.38, 1.94, 3.81], [7.14, 2.95, 12.91], [10.6, 13.2, 6.04], [2.45, 10.72, 13.8], [0.52, 1.42, 0.91], [5.61, 8.2, 0.73], [6.24, 0.76, 9.76], [9.86, 9.3, 9.91], [12.91, 3.6, 12.3], [12.68, 9.54, 6.01], [1.63, 6.49, 13.83], [3.96, 0.18, 13.14], [13.56, 9.65, 11.38], [3.48, 3.83, 11.6], [0.81, 1.48, 7.98], [9.6, 12.84, 9.42], [3.81, 3.98, 1.1], [12.63, 13.78, 11.64], [8.58, 5.34, 2.06], [10.55, 1.29, 0.13], [1.61, 9.43, 3.86], [9.76, 11.22, 13.9], [12.85, 6.12, 8.66], [8.58, 9.74, 6.53]]}}, "density": {"method": "The volume that VASP's r²SCAN+rVV10 gave after the learned potential's quench.", "known_error": "It was about 4% under the measured density in 32 chalcogenide glasses and films.", "g_per_cm3": 5.17}, "thermal_conductivity": {"method": "Calculated by the harmonic theory of Allen and Feldman, in r²SCAN+rVV10 without spin, by our plane-wave PAW DFT code. That relaxed the cell's atoms again at its volume, to 0.003 eV/Å, and found its force constants by perturbation theory, at 300 eV and Γ. They were interpolated to 4×4×4 wavevectors, with the long-ranged forces of the Born charges. A mode's diffusivity sums its couplings to the others by the heat flux, and we gave that sum's delta function a Gaussian's standard deviation of 0.42 meV, which is four spacings of the lower half of the modes. The modes have Bose–Einstein statistics, and the structure is frozen at every temperature. Anharmonicity, the long free paths of sound waves, any electrons' heat and a film's interfaces are left out.", "known_error": "It usually reads low, and it failed its check on changes. For about 35 chalcogenide glasses and films at room temperature, it gave a median of about 0.75 of the measured value, and 0.6 to 1.15 for eight in ten. Most bulk selenides read about 0.7, as did Ge₂Sb₂Te₅, the best-measured film, while one laboratory's films and two Te-rich glasses mostly read high. It followed the changes among bulk Ge–Ga–Se glasses, but among like tellurides it did worse than assuming none. Other temperatures are unchecked, and many such glasses soften or crystallise below 600 K.", "at_300_k_w_per_m_k": 0.141, "along_x_y_and_z_at_300_k_w_per_m_k": [0.152, 0.137, 0.135], "by_temperature_w_per_m_k": {"100 K": 0.128, "150 K": 0.136, "200 K": 0.139, "250 K": 0.14, "300 K": 0.141, "400 K": 0.142, "500 K": 0.143, "600 K": 0.143}}, "dielectric_response": {"method": "Perturbation theory in r²SCAN+rVV10 by our DFT code, on one shifted k-point, with the ions' part from the harmonic modes at Γ. One soft mode can dominate that part in a cell.", "known_error": "These weren't checked against measurements, and defect levels in a quenched cell's gap can inflate them. In 99 chalcogenide cells the electronic constant was a median 6% above that of a method in VASP, and the static one 9%. In this cell, the program warned that the k-points may be too few for this response.", "electronic_dielectric_constant": 15.1, "static_dielectric_constant": 21.1, "mean_born_charges_e": {"As": -0.05, "Ge": 1.59, "Te": -1.36}}, "run_times": ["r²SCAN+rVV10 relaxation, perturbation theory with a field and Allen–Feldman sums in our DFT code (99 atoms): 950 s on 16 vCPUs (AMD EPYC)."]}